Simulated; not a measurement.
{"formula": "CaZrTi2O7", "space_group": "C2", "property": "refractive index and optical absorption", "method": {"name": "r²SCAN by independent particles, moved to HSE06's gap, without excitons, local fields, phonons or spin–orbit coupling", "program": "dft", "known_error": "In our tests on 54 crystals with direct gaps over 1.2 eV, it missed the refractive index measured below the gap by 3% on average, while Abbe numbers were about a quarter too high, and absorption near the edge was often only half the measured."}, "notes": ["The onsets share the error of HSE06's gap. In our tests on 35 oxides of early transition metals to which it gave over 4 eV, HSE06's gap was always wider than the measured one, mostly an edge of absorption, by 1.0 eV on average.", "Coordinates of k are in the reciprocal axes of the conventional cell.", "The remaining notes are on the crystal's structure and ground state.", "In a wide-gap oxide of Ti, V, Nb, Ta, Mo or W, the gap in r²SCAN is typically 0 to 15% below the measured edge of absorption, by our tests."], "caution": "The crystal's structure or ground state is in some doubt; see the notes after the results.", "structure": {"cell": {"a": 6.694, "b": 9.111, "c": 5.161, "beta": 100.73}, "sites": [["Ca", "2a", 0, 0, 0], ["Zr", "2a", 0, 0.6177, 0], ["Ti", "4c", 0.2448, 0.3016, 0.4041], ["O", "2b", 0, 0.2728, 0.5], ["O", "4c", 0.079, 0.7988, 0.2736], ["O", "4c", 0.2043, 0.4734, 0.2134], ["O", "4c", 0.245, 0.6413, 0.8006]], "relaxed_in": "r²SCAN", "starting_structure": "a calculated one from the Open Quantum Materials Database"}, "values": {"refractive_index_at_long_wavelengths": 1.95, "electronic_permittivity": 3.81, "refractive_index_at_589_nm": 2.0, "refractive_index_at_589_nm_by_polarisation": {"along b": 1.98, "nearly perpendicular to the ab plane": 1.99, "at 5° from a": 2.02}, "birefringence_at_long_wavelengths": 0.027, "birefringence_at_589_nm": 0.032, "abbe_number": 31, "onset_of_direct_absorption_at_1_per_μm_eV": 5.56, "onset_above_band_gap_eV": 0.13, "onset_of_direct_absorption_at_10_per_μm_eV": 5.63, "direct_absorption_at_589_nm_per_μm": 0, "efficiency_of_an_ideal_solar_cell_0.5_μm_thick_by_direct_absorption_percent": 0.0}, "ground_state": {"method": "r²SCAN", "program": "dft", "energy_above_hull_meV_per_atom": 58, "magnetic_order": "none"}, "notes_on_the_results": {"notes": ["Every transition is moved up by 1.24 eV, which makes the least direct gap 5.56 eV, as in HSE06. The band gap in HSE06 is 5.43 eV, and without phonons nothing is absorbed between the two.", "The transition across r²SCAN's least direct gap, at a point near k = (0.06, 0, 0.23), is weak: its Kane energy 2|p|²/m is 0.48 eV, as a mean over polarisations. The first transition at that point whose mean Kane energy is 1 eV or more lies 1.33 eV higher. But absorption is strong just above that gap, so the transition across the least direct gap doesn't describe the edge.", "Some polarisation reaches 1 per μm at 5.56 eV, and at 5.64 eV all of them do, a spread of 0.08 eV. The first polarisation lies at 44° from a and the last along b, 90° apart.", "Up to 13 eV, the mean ε₂, smoothed by 0.1 eV, has peaks of 4.4 at 6.0 eV, 5.2 at 7.1 eV and 5.0 at 9.0 eV.", "The remaining notes are on the crystal's structure and ground state.", "The crystal lies 58 meV per atom above another structure of this formula, one from the Materials Project in space group P-1."]}, "run_times": {"this_property": ["HSE06 single point with band energies (11 atoms, 36 k-points, bands at 11 k-points): 17 s on 16 vCPUs (AMD EPYC).", "r²SCAN single point with independent-particle optics (11 atoms, 120 k-points, 60-point k-mesh for the optics, 98 bands, k·p interpolation between the k-points): 32 s on 4 vCPUs (AMD EPYC).", "r²SCAN single point with independent-particle optics (11 atoms, 120 k-points, 1 k-point for the optics, 40 empty bands): 24 s on 4 vCPUs (AMD EPYC).", "Together these used 8.3 vCPU-minutes."]}}